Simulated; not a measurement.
{"material": "amorphous SiO₂/largely crystalline HfO₂ with an oxide layer of Th, at 10.9×10¹⁴ cations/cm²", "family": "thinner and thicker dipole layers between amorphous silica and largely crystalline hafnia", "design": {"dopant": "Th", "codopant": null, "share": 50, "cations": 12}, "added_cations_1e14_per_cm2": {"Th": 10.88}, "method": "Learned potentials made this structure. NEP89 quenched the two films, and PET-MAD relaxed them, and then, with every mass set to 25 u, melted the middle of the stack at 5000 K, held it at 3200 K for 4.5 ps, cooled it to 1400 K in 9 ps and then to 100 K, and relaxed it. r²SCAN at 500 eV (PAW, Γ point, dipole correction) then relaxed it for up to 12 steps, towards 0.12 eV/Å. Atoms tagged 0 stayed where the potentials put them, and those tagged 2 moved as one body. The undoped stacks' and crystalline oxides' values were calculated beforehand in the DFT code, with the same PAW files. A threshold shift is the vacuum step of a blank, which is the same stack with a layer of HfO₂, less this stack's. The blank's layer has as many cations as this one. What HSE06 adds to the blank is taken from a blank with eight. No cell was tested for whether bonds still join the silica to the hafnia.", "check_against_measurements": "At this dose the method failed its check. With La, Al and Y, mean shifts from the blank were 0.37 V off, where predicting no shift gives 0.29, though the three came out in the measured order. From the stack with no layer, which wasn't the check's zero, they were 0.20 V off. The measured values were interpolated or scaled from other doses, and the other elements and quantities are unchecked at this one. No measured shift was compared for Th.", "limits": "There is no silicon channel, gate metal or fixed charge, and the layer was put at the interface by hand. The potentials have no explicit long-range electrostatics. PET-MAD's energies favour large dipoles more than r²SCAN's do, so it probably exaggerates differences between layers. The slab's free faces can set its gap. The melt's height is fixed by an assumed volume for each oxide, which the added thickness mostly repeats.", "note": "This is one small glass. Its step scatters from glass to glass by 0.6 to 1.2 V, depending on the layer, so only the mean of many is a prediction. A state's shares are as the DFT code divides it among the atoms, and another division would give other shares.", "zero_of_the_shifts": "The blank only adds HfO₂ to HfO₂, which should shift nothing, yet its vacuum step lies 0.41 ± 0.05 V from that of the stack with no layer, for an unknown cause. So the zero of these shifts is unsure by about that much, and those from the blank were mostly more negative than the measured ones.", "threshold_shift_of_all_cells_V": {"mean": -0.515, "standard_error": 0.069, "cells": 127, "mean_from_the_stack_with_no_layer": -0.105}, "r2SCAN": {"vacuum_step_hafnia_less_silica_eV": -0.249, "slab_gap_eV": 3.925, "highest_filled_state_shares": {"O": 0.95, "Si": 0.0, "Hf": 0.04, "Th": 0.0}, "lowest_empty_state_shares": {"O": 0.53, "Si": 0.09, "Hf": 0.01, "Th": 0.37}, "threshold_shift_V": -1.621, "largest_force_left_eV_per_angstrom": 0.105, "dopants": {"Th": {"effective_coordination_number": 5.54, "oxygen_bond_angstrom": 2.33, "share_of_its_oxygens_on_Si": 0.51, "share_of_its_oxygens_on_Hf": 0.33}}, "Si_O_Si_bridges": 36, "oxygens_on_one_Si": 23, "O_O_bonds": 0}, "structure_from_the_learned_potentials": {"cell_angstrom": [10.5, 10.5, 31.0], "elements": "O Si Si O Si Si O O O O O O O O Si Si O Si O O Si O Si O O O O O O O O O Si Si Si Si O Si O O O O O O O O O Si Si Si O O Si O Si Si Si O O Si O Si O O O O O O O O Si O O O O Hf O Hf Hf O O Hf O O Hf O O O O O O O O O Hf O O O O Hf Hf O Hf Hf Hf O O Hf O Hf O O Hf Hf Hf O Hf O Hf Hf O Hf O O O O O O O O O O O O Hf O O Hf O O Hf Hf O O O Th O Th Th O Th O O O Th Th O Th Th O O Th O O O O O O O Th O Th O O O O O Th O O", "tags": "001111010100100111101010100001111000001110011111100001000101111000001001212112212111211222221112121212211222212222211212111111122121111222211212111111111111111111111111111111111111", "positions_angstrom": [[3.792, 8.636, 7.654], [7.759, 6.128, 5.921], [8.873, 0.877, 8.789], [4.742, 9.799, 12.114], [10.258, 8.863, 8.791], [8.655, 3.162, 13.35], [2.529, 9.743, 5.725], [3.946, 5.063, 9.777], [0.84, 8.974, 7.528], [9.738, 7.315, 9.016], [9.82, 1.981, 8.056], [0.315, 0.647, 6.036], [0.142, 9.393, 10.252], [5.934, 2.507, 5.63], [5.158, 8.145, 8.395], [5.862, 0.551, 12.156], [6.889, 7.759, 14.464], [3.152, 1.067, 9.113], [5.035, 1.489, 13.199], [5.305, 6.587, 8.013], [2.127, 10.056, 17.125], [7.894, 6.068, 7.532], [8.456, 7.942, 14.149], [7.062, 10.428, 5.585], [6.686, 3.192, 9.564], [6.581, 5.103, 5.473], [7.075, 1.338, 7.783], [5.059, 8.904, 5.348], [7.426, 7.683, 5.512], [5.22, 8.455, 9.949], [3.141, 7.88, 11.41], [5.921, 0.982, 10.55], [7.318, 4.276, 10.626], [0.003, 4.905, 6.06], [1.467, 10.311, 6.81], [2.9, 5.617, 5.854], [6.392, 8.9, 7.652], [5.436, 4.038, 5.938], [8.947, 9.486, 14.454], [9.316, 6.929, 15.117], [8.7, 1.014, 10.328], [0.161, 3.307, 5.906], [8.515, 2.015, 5.734], [6.244, 5.236, 11.265], [9.376, 1.716, 13.461], [7.428, 3.074, 14.406], [2.743, 2.29, 10.072], [10.422, 1.594, 17.988], [6.007, 1.777, 9.141], [7.073, 1.446, 6.164], [10.377, 5.223, 7.659], [4.625, 1.343, 8.362], [3.629, 8.592, 6.018], [8.624, 5.085, 9.852], [6.535, 8.962, 6.014], [9.963, 1.967, 6.436], [4.356, 5.309, 8.278], [1.66, 1.42, 12.316], [9.2, 5.596, 5.339], [2.152, 2.786, 11.554], [3.224, 10.213, 10.003], [4.003, 9.07, 10.842], [9.055, 9.883, 8.221], [1.372, 5.433, 5.386], [4.016, 4.548, 5.267], [2.956, 5.472, 7.479], [5.168, 4.098, 7.553], [2.117, 0.875, 7.883], [7.741, 6.498, 17.828], [3.246, 7.139, 5.446], [9.157, 5.873, 8.512], [7.286, 0.157, 12.749], [4.351, 7.615, 25.733], [4.455, 1.385, 21.834], [0.854, 10.43, 25.688], [6.044, 0.086, 21.528], [4.4, 9.4, 22.102], [0.853, 3.81, 24.198], [4.354, 9.061, 24.211], [1.511, 6.205, 12.972], [6.105, 5.225, 23.717], [6.104, 5.57, 21.678], [7.874, 6.601, 21.653], [3.471, 8.501, 14.599], [4.352, 3.809, 24.2], [6.87, 10.003, 16.981], [2.611, 9.183, 20.239], [6.105, 10.474, 23.727], [0.852, 5.175, 25.673], [7.85, 10.429, 25.688], [7.855, 5.176, 25.673], [2.603, 5.223, 23.717], [9.83, 6.742, 19.949], [9.37, 1.605, 16.767], [2.71, 0.168, 21.61], [7.85, 2.371, 25.729], [9.665, 4.003, 20.228], [7.85, 7.616, 25.732], [3.234, 3.468, 15.898], [6.102, 6.471, 25.303], [0.877, 8.041, 20.499], [4.351, 2.369, 25.731], [0.853, 9.063, 24.214], [0.923, 2.823, 20.368], [7.909, 2.95, 20.203], [2.603, 2.695, 23.916], [9.603, 7.948, 23.922], [7.853, 9.062, 24.212], [9.601, 10.475, 23.732], [6.034, 5.101, 18.321], [6.102, 7.948, 23.92], [2.602, 10.476, 23.729], [9.602, 6.47, 25.303], [9.601, 1.228, 25.312], [2.602, 6.471, 25.303], [2.723, 1.611, 20.057], [9.618, 5.466, 21.616], [0.853, 2.371, 25.728], [9.574, 0.14, 21.557], [6.102, 1.224, 25.31], [0.822, 9.318, 22.108], [2.574, 5.508, 21.604], [1.015, 0.389, 17.981], [7.706, 3.803, 18.234], [2.346, 6.714, 19.775], [0.878, 6.632, 21.959], [7.916, 1.345, 21.48], [9.602, 2.696, 23.918], [4.357, 10.427, 25.685], [7.871, 4.081, 22.038], [4.354, 5.175, 25.674], [9.567, 4.434, 13.814], [0.912, 4.074, 22.056], [5.994, 1.589, 19.791], [4.171, 7.804, 19.738], [9.603, 5.223, 23.716], [6.101, 2.696, 23.917], [7.851, 3.81, 24.199], [2.603, 7.949, 23.921], [4.277, 6.674, 21.521], [4.324, 2.881, 20.406], [2.602, 1.226, 25.311], [7.799, 9.352, 21.932], [0.853, 7.616, 25.732], [0.428, 5.52, 16.749], [8.846, 5.097, 16.519], [1.021, 9.427, 13.477], [3.964, 5.741, 11.845], [7.81, 0.775, 15.322], [9.673, 1.569, 19.499], [10.251, 5.605, 12.006], [5.797, 1.748, 16.063], [4.474, 6.624, 18.008], [9.086, 7.687, 12.633], [2.509, 4.715, 17.548], [7.927, 7.959, 19.742], [1.314, 8.748, 16.659], [5.01, 7.144, 15.584], [9.788, 10.271, 12.215], [5.754, 9.352, 19.799], [0.961, 3.891, 11.32], [5.242, 0.585, 17.857], [2.676, 0.505, 15.911], [2.549, 4.133, 20.082], [9.788, 9.339, 20.019], [2.93, 6.21, 15.894], [0.776, 1.299, 21.681], [6.147, 4.131, 20.262], [4.812, 5.645, 13.892], [2.894, 0.018, 13.76], [4.514, 3.657, 18.402], [4.987, 3.45, 14.679], [6.033, 5.04, 16.256], [8.229, 3.578, 11.809], [0.825, 2.972, 18.195], [3.331, 3.584, 12.39], [4.302, 4.146, 22.049], [1.257, 7.356, 15.023], [3.53, 9.577, 17.863], [6.054, 6.63, 19.856]]}, "structure_after_r2SCAN": {"cell_angstrom": [10.5, 10.5, 31.0], "elements": "O Si Si O Si Si O O O O O O O O Si Si O Si O O Si O Si O O O O O O O O O Si Si Si Si O Si O O O O O O O O O Si Si Si O O Si O Si Si Si O O Si O Si O O O O O O O O Si O O O O Hf O Hf Hf O O Hf O O Hf O O O O O O O O O Hf O O O O Hf Hf O Hf Hf Hf O O Hf O Hf O O Hf Hf Hf O Hf O Hf Hf O Hf O O O O O O O O O O O O Hf O O Hf O O Hf Hf O O O Th O Th Th O Th O O O Th Th O Th Th O O Th O O O O O O O Th O Th O O O O O Th O O", "tags": "001111010100100111101010100001111000001110011111100001000101111000001001212112212111211222221112121212211222212222211212111111122121111222211212111111111111111111111111111111111111", "positions_angstrom": [[3.792, 8.636, 7.654], [7.759, 6.128, 5.921], [8.884, 0.871, 8.78], [4.818, 9.825, 12.106], [10.259, 8.86, 8.756], [8.794, 3.13, 13.312], [2.529, 9.743, 5.725], [3.938, 5.042, 9.76], [0.84, 8.974, 7.528], [9.727, 7.327, 8.994], [9.82, 1.981, 8.056], [0.315, 0.647, 6.036], [0.256, 9.438, 10.144], [5.934, 2.507, 5.63], [5.158, 8.145, 8.395], [5.95, 0.566, 12.079], [6.931, 8.028, 14.206], [3.149, 1.115, 9.102], [5.101, 1.653, 12.923], [5.305, 6.587, 8.013], [2.202, 10.177, 16.97], [7.894, 6.068, 7.532], [8.473, 8.056, 13.796], [7.062, 10.428, 5.585], [6.709, 3.16, 9.569], [6.581, 5.103, 5.473], [7.075, 1.338, 7.783], [5.059, 8.904, 5.348], [7.426, 7.683, 5.512], [5.24, 8.487, 9.936], [3.133, 7.956, 11.339], [6.046, 0.865, 10.454], [7.302, 4.272, 10.628], [0.003, 4.905, 6.06], [1.467, 10.311, 6.81], [2.9, 5.617, 5.854], [6.392, 8.9, 7.652], [5.436, 4.038, 5.938], [9.179, 9.418, 14.398], [9.322, 6.769, 14.392], [8.76, 1.043, 10.311], [0.161, 3.307, 5.906], [8.515, 2.015, 5.734], [6.207, 5.186, 11.27], [9.435, 1.668, 13.405], [7.629, 3.157, 14.441], [2.695, 2.38, 9.972], [10.592, 1.8, 17.742], [6.02, 1.76, 9.118], [7.073, 1.446, 6.164], [10.377, 5.223, 7.659], [4.625, 1.343, 8.362], [3.629, 8.592, 6.018], [8.603, 5.093, 9.843], [6.535, 8.962, 6.014], [9.963, 1.967, 6.436], [4.356, 5.309, 8.278], [1.502, 1.515, 12.127], [9.2, 5.596, 5.339], [2.035, 2.893, 11.415], [3.264, 10.31, 10.058], [4.048, 9.127, 10.835], [9.039, 9.876, 8.208], [1.372, 5.433, 5.386], [4.016, 4.548, 5.267], [2.956, 5.472, 7.479], [5.168, 4.098, 7.553], [2.117, 0.875, 7.883], [7.839, 6.726, 17.38], [3.246, 7.139, 5.446], [9.157, 5.873, 8.512], [7.329, 0.187, 12.771], [4.442, 8.159, 25.306], [4.551, 1.881, 21.463], [0.945, 10.973, 25.261], [6.15, 0.548, 21.165], [4.494, 9.913, 21.727], [0.944, 4.353, 23.771], [4.445, 9.605, 23.784], [1.445, 6.379, 12.817], [6.196, 5.768, 23.289], [6.192, 6.108, 21.239], [7.947, 7.112, 21.126], [3.483, 8.791, 14.445], [4.444, 4.352, 23.773], [7.148, 10.177, 17.092], [2.721, 9.588, 19.882], [6.196, 11.018, 23.299], [0.943, 5.719, 25.246], [7.942, 10.972, 25.26], [7.946, 5.72, 25.246], [2.694, 5.767, 23.29], [9.908, 7.195, 19.466], [9.571, 1.71, 16.511], [2.807, 0.623, 21.2], [7.942, 2.915, 25.302], [9.763, 4.436, 19.809], [7.942, 8.16, 25.304], [3.404, 3.58, 15.563], [6.193, 7.015, 24.876], [0.938, 8.51, 20.036], [4.442, 2.913, 25.304], [0.944, 9.607, 23.786], [1.017, 3.269, 20.02], [7.998, 3.39, 19.872], [2.695, 3.238, 23.488], [9.694, 8.492, 23.494], [7.944, 9.606, 23.784], [9.693, 11.019, 23.304], [6.135, 5.442, 17.929], [6.193, 8.492, 23.493], [2.693, 11.019, 23.301], [9.693, 7.014, 24.876], [9.692, 1.771, 24.885], [2.694, 7.014, 24.876], [2.858, 2.028, 19.643], [9.687, 5.976, 21.152], [0.944, 2.915, 25.3], [9.661, 0.596, 21.125], [6.193, 1.768, 24.882], [0.885, 9.808, 21.655], [2.651, 5.992, 21.164], [1.185, 0.596, 17.872], [7.776, 4.024, 17.853], [2.413, 7.143, 19.326], [0.952, 7.132, 21.507], [8.027, 1.85, 21.156], [9.693, 3.24, 23.49], [4.448, 10.971, 25.258], [7.97, 4.612, 21.622], [4.445, 5.718, 25.246], [9.824, 4.291, 13.758], [1.008, 4.585, 21.628], [6.122, 1.999, 19.453], [4.204, 8.174, 19.229], [9.695, 5.767, 23.288], [6.192, 3.239, 23.489], [7.942, 4.354, 23.771], [2.694, 8.493, 23.494], [4.355, 7.161, 21.074], [4.425, 3.336, 20.043], [2.694, 1.77, 24.883], [7.89, 9.864, 21.526], [0.944, 8.159, 25.305], [0.481, 5.798, 16.386], [8.926, 5.124, 16.179], [1.158, 9.587, 13.328], [3.708, 5.772, 11.789], [7.975, 0.71, 15.22], [9.816, 1.924, 19.222], [10.128, 5.699, 12.026], [5.86, 1.6, 15.695], [4.53, 6.815, 17.535], [9.002, 8.011, 12.234], [2.572, 4.905, 17.127], [7.993, 8.424, 19.112], [1.332, 8.866, 16.655], [5.008, 7.331, 15.245], [9.926, 10.34, 12.054], [5.769, 9.785, 19.441], [0.917, 4.06, 11.155], [5.312, 0.834, 17.674], [2.679, 0.658, 15.765], [2.647, 4.559, 19.657], [9.808, 9.769, 19.584], [2.929, 6.392, 15.464], [0.9, 1.785, 21.324], [6.246, 4.594, 19.874], [4.848, 5.751, 13.649], [2.958, 0.314, 13.608], [4.642, 3.944, 18.003], [5.212, 3.563, 14.462], [6.174, 5.234, 15.877], [8.266, 3.61, 11.82], [0.931, 3.222, 17.808], [3.207, 3.595, 12.325], [4.383, 4.659, 21.628], [1.239, 7.646, 14.806], [3.685, 9.646, 17.557], [6.115, 7.099, 19.351]]}, "run_times": ["melt and quench of 2 cells with the learned potential PET-MAD, 64 runs (180 atoms): 2,198 to 5,347 s each on 4 vCPUs (AMD EPYC, Intel Xeon).", "r²SCAN relaxation, 127 runs (180 atoms): 214 to 1,680 s each on 16 vCPUs (AMD EPYC, Intel Xeon).", "HSE06 single point, 4 runs (180 atoms): 546 to 1,137 s each on 16 vCPUs (AMD EPYC, Intel Xeon)."]}